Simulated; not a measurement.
{"formula": "C5H11Cl2N3", "space_group": "P2_1", "property": "effective masses", "method": {"name": "r²SCAN+rVV10 without spin–orbit coupling or phonons, as the bare bands' conductivity masses, averaged over each edge's carriers at 300 K", "program": "The DFT code and BoltzTraP2 26.3.1"}, "notes": ["A carrier's mass is the harmonic mean over directions.", "The distance to the next band is the least at one k-point, among the states within 0.1 eV of the edge.", "Values are capped at 50 mₑ. A heavier mass is only rough, and the interpolation's noise can make it far too light.", "Coordinates of k are in the reciprocal axes of the conventional cell.", "The remaining notes are on the crystal's structure and ground state.", "In a crystal of molecules, the gap in r²SCAN+rVV10 was typically 35 to 45% narrower than by G₀W₀ in our tests."], "structure": {"cell": {"a": 4.422, "b": 12.422, "c": 7.469, "beta": 92.66}, "sites": [["C", "2a", 0.009, 0, 0.4834], ["C", "2a", -0.01, 0.4178, 0.8215], ["C", "2a", 0.0067, 0.8152, 0.9357], ["C", "2a", 0.0853, 0.0144, 0.2884], ["C", "2a", 0.1964, 0.3375, 0.8021], ["H", "2a", 0.0221, 0.5971, 0.2916], ["H", "2a", 0.0637, 0.7835, 0.807], ["H", "2a", 0.0442, 0.5824, 0.7695], ["H", "2a", 0.1305, 0.659, 0.4813], ["H", "2a", 0.1635, 0.9435, 0.5524], ["H", "2a", 0.2215, 0.4703, 0.5032], ["H", "2a", 0.2394, 0.1404, 0.5648], ["H", "2a", 0.2935, 0.9506, 0.961], ["H", "2a", 0.3243, 0.0353, 0.2782], ["H", "2a", 0.3244, 0.2077, 0.9745], ["H", "2a", 0.3428, 0.3188, 0.6943], ["N", "2a", 0.0295, 0.1055, 0.5762], ["N", "2a", 0.1342, 0.9007, 0.0153], ["N", "2a", 0.1943, 0.2759, 0.9551], ["Cl", "2a", 0.4152, 0.5744, 0.1115], ["Cl", "2a", 0.4709, 0.7515, 0.596]], "relaxed_in": "r²SCAN+rVV10", "starting_structure": "a measured one from the Crystallography Open Database"}, "values": {"electron_mass_mₑ": 3.8, "electron_masses_by_direction_mₑ": {"along a": 1.6, "along b": 6.9, "normal to the ab plane": "over 50"}, "electron_density_of_states_mass_mₑ": 5.3, "effective_density_of_conduction_states_at_300_K_per_cm3": 3.1e+20, "conduction_bottom_at": "Γ", "distance_to_the_next_conduction_band_eV": 0.0, "hole_mass_mₑ": 9.0, "hole_masses_by_direction_mₑ": {"along [101]": 4.2, "along b": 16, "at 28° from a": 34}, "hole_density_of_states_mass_mₑ": 13, "effective_density_of_valence_states_at_300_K_per_cm3": 1.2e+21, "valence_top_at": "near k = (0.05, 0, −0.41)", "distance_to_the_next_valence_band_eV": 0.0}, "ground_state": {"method": "r²SCAN+rVV10", "program": "dft", "energy_above_hull_meV_per_atom": 139, "magnetic_order": "none"}, "notes_on_the_results": {"notes": ["Electrons, whose edge lies at Γ: 1.56 mₑ along a, 6.87 along b and 130 normal to the ab plane, with a harmonic mean of 3.78. Their density-of-states mass, with all bands and valleys, is 5.34 mₑ. At the edge's own wavevector, the next band lies 0.11 eV higher. Among the states within 0.1 eV of the edge, that vertical distance falls to zero."], "on_the_method": {"known_error": "We have no test on crystals of molecules or on bands as narrow as its electrons' and holes', whose masses depend strongly on the functional, and whose real carriers often hop as small polarons."}}, "run_times": {"this_property": ["r²SCAN+rVV10 single point with band energies, 6 runs (42 atoms, 24 k-points): from 8 s (bands at 1 k-point) to 65 s (bands at 320 k-points) on 16 vCPUs (AMD EPYC), summing to 3.9 min.", "BoltzTraP2, band interpolation and Boltzmann transport (42 atoms, 9 bands, 556 irreducible k-points): 5 s on 4 vCPUs (Intel Xeon).", "Together these used 62 vCPU-minutes."]}}